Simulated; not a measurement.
{"formula": "FePt2O6", "space_group": "P-31m", "property": "band gap", "method": {"name": "HSE06, without phonons or spin–orbit coupling", "program": "dft", "known_error": "In our tests HSE06 and r²SCAN disagreed on which magnets are half-metals, as on Co₂MnSi and Co₂FeSi, and we have no test of one spin's gap against measurement."}, "notes": ["HSE06 exaggerates a metal's splitting of the spins, and can make a half-metal of one that really has no such gap, or no moments.", "The calculation keeps the crystal's symmetry, so it could miss a gap that needs orbitals or charges to order, or atoms to pair.", "Spin–orbit coupling, which is left out, can open a gap in a partly filled 4d or 5d shell.", "The remaining notes are on the crystal's structure and ground state.", "Without a U, r²SCAN can turn an insulating oxide or halide with moments into a metal.", "r²SCAN can give a metal moments that are too large, or that the real one lacks, and can choose the wrong order."], "caution": "The crystal's structure or ground state is in some doubt; see the notes after the results.", "structure": {"cell": {"a": 5.107, "c": 4.249}, "sites": [["Fe", "1a", 0, 0, 0], ["Pt", "2d", "1/3", "2/3", 0.5], ["O", "6k", 0.34, 0, 0.251]], "relaxed_in": "r²SCAN", "starting_structure": "a calculated one from the Alexandria database"}, "values": {"band_gap_eV": 0.0, "gap_of_one_spin_eV": 2.68}, "ground_state": {"method": "r²SCAN", "program": "dft", "energy_above_hull_meV_per_atom": 101, "band_gap_eV": 0.0, "band_gap_with_spin_orbit_eV": 0.0, "magnetic_order": "ferrimagnetic"}, "notes_on_the_results": {"notes": ["The bands touch, cross or nearly do, so any gap is under 0.05 eV.", "The band edges aren't followed once the gap has closed, so how far the bands overlap or have crossed is unknown.", "It is a half-metal in HSE06: the majority spin has a gap of 2.68 eV, with the Fermi level about 0.4 eV above the gap's lower edge.", "In r²SCAN it isn't a half-metal.", "The remaining notes are on the crystal's structure and ground state.", "The Fe ions lie on a symmetry axis and, by a rough count from the net moment, may have their d level partly filled. Uniform strains that split it led to no clearly lower state, but no run started from a Jahn–Teller distortion that alternates from ion to ion. So r²SCAN could have missed a gap that needs such a distortion, or an order of the orbitals or charges.", "Spin–orbit coupling takes the ground state's density of states at the Fermi level from 0.43 to 0.65 per eV per atom. So large a change may come from a sharp peak, and is then unreliable."]}, "run_times": {"this_property": ["HSE06 single point with band energies, 3 runs (18 atoms, 81 k-points, spin-polarised): from 4.0 min (bands at 3 k-points) to 8.1 min (bands at 11 k-points) on 16 vCPUs (AMD EPYC), summing to 20 min.", "PBEsol+U single point, 2 runs (18 atoms, 18 k-points, spin-polarised): 7 to 8 s each on 4 vCPUs (AMD EPYC).", "PBEsol+U search for the lowest filling of the orbitals (18 atoms, 18 k-points, spin-polarised, light settings): 8 s on 4 vCPUs (AMD EPYC).", "Together these used 5.2 vCPU-hours."]}}